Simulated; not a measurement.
{"formula": "C8H8ClNO", "space_group": "Cc", "property": "band gap", "method": {"name": "HSE06, without phonons or spin–orbit coupling, but for the values that name the coupling", "program": "dft", "known_error": "In our tests on crystals of molecules or rare-gas atoms, HSE06's gap was 2 to 4.6 eV narrower than our G₀W₀'s and 3.8 narrower than one measured band gap, though 0.3 above one edge of absorption."}, "notes": ["HSE06's band edges were sought on its k-mesh, at points where the ground state's bands lie at or near their edges, and where its own levels pointed to a narrower gap. So a place that symmetry doesn't fix is usually taken from those bands, and is only rough.", "Coordinates of k are in the reciprocal axes of the conventional cell."], "structure": {"cell": {"a": 4.91, "b": 18.236, "c": 8.577, "beta": 98.08}, "sites": [["C", "4a", 0, 0.0189, 0], ["C", "4a", 0.0738, 0.1197, 0.8296], ["C", "4a", 0.1561, 0.2614, 0.4728], ["C", "4a", 0.2374, 0.0383, 0.0994], ["C", "4a", 0.2616, 0.1989, 0.3798], ["C", "4a", 0.3123, 0.1392, 0.9301], ["C", "4a", 0.3951, 0.098, 0.0658], ["C", "4a", 0.4187, 0.4399, 0.365], ["H", "4a", 0.0123, 0.1518, 0.724], ["H", "4a", 0.0805, 0.3878, 0.6428], ["H", "4a", 0.0966, 0.1599, 0.3425], ["H", "4a", 0.2328, 0.4542, 0.2871], ["H", "4a", 0.3005, 0.0067, 0.2054], ["H", "4a", 0.3393, 0.2193, 0.2749], ["H", "4a", 0.3774, 0.4726, 0.0277], ["H", "4a", 0.3972, 0.2188, 0.7727], ["O", "4a", 0.2397, 0.2734, 0.6125], ["N", "4a", 0.46, 0.1995, 0.8843], ["Cl", "4a", 0.0336, 0.3498, 0.9936]], "relaxed_in": "r²SCAN+rVV10", "starting_structure": "a measured one from the Crystallography Open Database"}, "values": {"band_gap_eV": 4.55, "gap_type": "indirect", "valence_top_at": "near k = (0.47, 0, 0.06)", "conduction_bottom_at": "zone-boundary point k = (0, 1, 0)", "least_direct_gap_eV": 4.6, "least_direct_gap_at": "zone-boundary point k = (0.5, 0.5, 0)", "band_gap_with_spin_orbit_eV": 4.55}, "ground_state": {"method": "r²SCAN+rVV10", "program": "dft", "energy_above_hull_meV_per_atom": 234, "band_gap_eV": 3.79, "magnetic_order": "none"}, "notes_on_the_results": {"notes": ["Spin–orbit coupling doesn't change the gap in r²SCAN on this structure, and so is taken not to change HSE06's.", "The remaining notes are on the crystal's structure and ground state.", "Its volume ends 8% smaller than in the measured structure from which it began. The calculation leaves out thermal and zero-point expansion."]}, "run_times": {"this_property": ["HSE06 single point with band energies (38 atoms, 15 k-points, bands at 7 k-points): 25 s on 16 vCPUs (AMD EPYC).", "r²SCAN single point, 2 runs (38 atoms): 11 s (36 k-points) and 12 s (128 k-points) on 16 vCPUs.", "r²SCAN single point with band energies, 2 runs (38 atoms, 36 k-points): 13 s (bands at 48 k-points) and 15 s (bands at 80 k-points) on 16 vCPUs (AMD EPYC).", "r²SCAN+SOC single point with band energies (38 atoms, 36 k-points, with a search for the band edges over many further k-points): 56 s on 16 vCPUs (AMD EPYC).", "Together these used 35 vCPU-minutes.", "Of these, the runs added for a study of the band edges with spin–orbit coupling (methods run: r²SCAN, r²SCAN+SOC) used 29 vCPU-minutes.", "A calculation may also rest on runs that weren't added for it."]}}